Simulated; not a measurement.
{"material": "amorphous Al₅₆Si₄₄ oxynitride with 5% N", "nominal_atomic_percent": {"Al": 20.91, "N": 3.13, "O": 59.53, "Si": 16.43}, "how_its_cells_were_made": "The learned potential PET-MAD-S 1.6 cooled 6 melts of about 100 atoms (starting temperature 3900 to 4200 K) at 86 to 92 K/ps, with its pressure corrected to DFT's, to 45% of their starting temperature, and then to 300 K in a few ps. VASP, in r²SCAN+rVV10 without spin, then relaxed each glass's atoms and volume at 0 K. Springs kept the hot anions from pairing. So fast a quench leaves more disorder than a real glass has, and the composition may really crystallise or unmix.", "cell": "Number 1 of 6. One cell's values scatter about the glass's.", "atoms_in_the_cell": {"Al": 21, "N": 3, "O": 59, "Si": 16}, "structure": {"method": "A learned potential's quench, last relaxed in r²SCAN+rVV10 by our DFT code.", "cubic_cell_side_angstrom": 10.659, "positions_angstrom": {"Al": [[2.13, 0.18, 1.33], [9.07, 8.65, 7.57], [2.09, 7.88, 0.46], [1.24, 1.78, 6.38], [0.45, 4.17, 0.12], [6.77, 1.59, 1.15], [2.71, 8.92, 2.99], [1.12, 8.1, 6.45], [0.75, 10.08, 9.0], [3.06, 10.46, 5.2], [10.24, 5.25, 6.19], [5.15, 9.97, 7.64], [9.72, 2.87, 8.14], [6.93, 8.12, 1.11], [1.83, 1.87, 9.4], [5.6, 4.74, 2.45], [9.25, 7.18, 4.57], [7.1, 5.37, 4.94], [6.47, 2.29, 3.95], [4.95, 3.1, 9.31], [0.44, 10.1, 4.28]], "N": [[5.9, 1.03, 2.62], [3.37, 6.98, 10.07], [8.66, 8.74, 1.24]], "O": [[1.62, 0.46, 10.35], [9.23, 6.6, 2.86], [9.66, 0.65, 1.72], [0.04, 6.91, 5.77], [0.12, 9.17, 7.49], [7.75, 1.99, 5.13], [1.44, 10.2, 2.83], [6.19, 7.27, 10.46], [9.97, 2.37, 3.74], [6.14, 5.24, 6.38], [4.81, 6.15, 2.95], [1.68, 0.88, 5.01], [2.85, 2.72, 6.34], [9.76, 0.15, 5.1], [6.36, 2.83, 10.46], [2.7, 1.76, 1.74], [1.59, 8.62, 9.56], [5.97, 8.87, 6.59], [2.56, 7.27, 3.42], [2.3, 7.33, 7.41], [4.13, 0.42, 6.51], [8.96, 7.12, 8.4], [0.49, 3.02, 9.28], [5.06, 6.86, 8.11], [9.95, 10.21, 9.95], [1.42, 0.94, 7.94], [6.5, 4.12, 3.81], [2.04, 4.25, 0.78], [5.02, 2.28, 4.96], [10.16, 8.65, 3.67], [6.69, 9.75, 4.31], [1.83, 9.14, 5.22], [7.97, 4.84, 9.59], [2.97, 9.22, 1.26], [8.09, 9.89, 8.19], [4.52, 3.66, 1.62], [9.61, 4.64, 7.76], [4.05, 9.87, 3.82], [8.51, 8.39, 5.89], [10.15, 2.29, 6.44], [3.04, 4.85, 4.49], [3.4, 2.62, 10.0], [7.89, 2.53, 2.08], [3.81, 9.28, 8.45], [6.85, 5.13, 1.31], [0.62, 7.74, 1.37], [10.42, 5.6, 10.1], [5.33, 4.88, 9.76], [7.02, 7.12, 4.52], [5.07, 2.71, 7.67], [5.97, 0.49, 8.67], [8.4, 1.89, 8.62], [8.83, 5.4, 5.2], [1.04, 4.33, 6.16], [3.58, 5.0, 7.08], [10.23, 3.21, 1.21], [5.76, 9.0, 1.98], [4.29, 6.91, 5.45], [7.64, 0.38, 0.02]], "Si": [[3.67, 6.32, 4.05], [9.3, 1.67, 5.07], [9.08, 10.26, 0.6], [6.78, 4.47, 10.55], [2.9, 7.99, 8.74], [3.14, 3.13, 1.06], [4.43, 2.07, 6.38], [2.62, 4.36, 5.97], [5.64, 10.13, 3.12], [9.48, 2.24, 2.19], [9.9, 7.89, 2.18], [6.94, 8.54, 5.36], [4.95, 6.58, 9.71], [4.82, 6.04, 6.74], [9.25, 5.7, 9.03], [7.57, 0.53, 8.92]]}}, "density": {"method": "The volume that VASP's r²SCAN+rVV10 gave after the learned potential's quench.", "known_error": "It was 4% from the measured density (root mean square) in 45 oxide glasses and dense films.", "g_per_cm3": 2.74}, "thermal_conductivity": {"method": "Calculated by the harmonic theory of Allen and Feldman, in r²SCAN+rVV10 without spin, by our plane-wave PAW DFT code. That relaxed the cell's atoms again at its volume, to 0.003 eV/Å, and found its force constants by perturbation theory, at 500 eV and Γ. They were interpolated to 4×4×4 wavevectors, with the long-ranged forces of the Born charges. A mode's diffusivity sums its couplings to the others by the heat flux, and we gave that sum's delta function a Gaussian's standard deviation of 1.5 meV, which is four spacings of the lower half of the modes. The modes have Bose–Einstein statistics, and the structure is frozen at every temperature. Anharmonicity, the long free paths of sound waves, any electrons' heat and a film's interfaces are left out.", "known_error": "It usually reads low, and it failed its check on films. For about 55 bulk oxide glasses at room temperature, it gave a median 0.8 of the measured value, and 0.65 to 1.1 for eight in ten. About a quarter of those were measured as diffusivities, which we multiplied by our own heat capacities. For 19 oxide and nitride films the median was 0.8 too, but that range was 0.5 to 1.6, and it predicted the changes between one laboratory's films no better than assuming none. In–Zn and In–Ga–Zn oxides read 0.45 to 0.75, and no oxide of Hf or Zr could be checked. Other temperatures are nearly unchecked, and the cold values can be much lower still, as Si₃N₄'s was at 100 K.", "cautions": ["Some of these results are doubtful; see the notes after them."], "at_300_k_w_per_m_k": 1.16, "along_x_y_and_z_at_300_k_w_per_m_k": [1.21, 1.03, 1.25], "by_temperature_w_per_m_k": {"100 K": 0.516, "150 K": 0.76, "200 K": 0.938, "250 K": 1.07, "300 K": 1.16, "400 K": 1.29, "500 K": 1.37, "600 K": 1.42}, "notes_on_the_results": {"cautions": ["In this cell, some interpolated modes away from Γ are imaginary, and are left out."]}}, "dielectric_response": {"method": "Perturbation theory in r²SCAN+rVV10 by our DFT code, on a shifted 2×2×2 mesh, with the ions' part from the harmonic modes at Γ. One soft mode can dominate that part in a cell.", "known_error": "These weren't themselves checked against measurements. In 356 oxide cells both constants were a median 2% above those of a method in VASP, whose static constant erred by about 25% against measured oxides. That one was 1.6 to 1.8 times too high for five of nine films with much La or Zr, and only 0.4 to 0.6 of the four highest measured constants, those of Nb₂O₅, SrTa₂O₆, LaLuO₃ and a bismuth borate.", "electronic_dielectric_constant": 2.6, "static_dielectric_constant": 7.24, "mean_born_charges_e": {"Al": 2.75, "N": -1.95, "O": -1.73, "Si": 3.14}}, "run_times": ["r²SCAN+rVV10 relaxation, perturbation theory with a field and Allen–Feldman sums in our DFT code (99 atoms): 410 s on 16 vCPUs (AMD EPYC)."]}